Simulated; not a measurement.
{"title": "GeH₄(g) → GeH₃* + H*, at two top atoms that face each other across a trough (bare In and bare N) on InN(10-10)", "sort": "dissociative adsorption", "process": "epitaxy on InN from the vapour, or its doping, pretreatment or contamination", "equation": "GeH₄(g) → GeH₃* + H*", "surface": "InN(10-10): the unreconstructed m-plane. It is clean. The site is two top atoms that face each other across a trough (In and N), which are bare. In the equation, * marks a group on the surface.", "molecules": ["germane"], "series": [{"series": "dissociative adsorption, as the crystal changes (reaction: GeH₄(g) → GeH₃* + H*; face: (10-10); cover of the other sites: none; site: two top atoms that face each other across a trough)", "what_changes": "the crystal", "here": "InN, at two top atoms that face each other across a trough (bare In and bare N)"}, {"series": "dissociative adsorption, as the reaction changes (crystal: InN; face: (10-10); cover of the other sites: none; at two top atoms that face each other across a trough (bare In and bare N))", "what_changes": "the reaction", "here": "GeH₄(g) → GeH₃* + H*"}, {"series": "dissociative adsorption, as the site changes (reaction: GeH₄(g) → GeH₃* + H*; crystal: InN; face: (10-10); cover of the other sites: none)", "what_changes": "the site", "here": "at two top atoms that face each other across a trough (bare In and bare N)"}], "method": {"slab": "The slab has 6 atomic layers, and was built at the bulk's r²SCAN+rVV10 lattice constants. Its lowest two layers are held, as is the underside's ending of H. The top's reconstruction and cover were chosen, and weren't tested against others. For this record DFT relaxed all but the 48 held atoms of the slab's 112 (In₄₈N₄₈H₁₆), in a periodic cell of 14.15 by 11.41 Å at 90° (1.61 nm²) that is 25 Å high.", "dft": "Plane-wave PAW DFT in our DFT code, with a cutoff of 510 eV (around which the plane waves fade out), a 2×2 mesh of k-points shifted from Γ by 0.5 and 0.5 of a step, Gaussian smearing of 0.02 eV and a dipole correction. Each gas is one molecule in a box, at the same cutoff. Structures were converged on r²SCAN+rVV10's own forces, to 0.03 eV/Å unless a doubt says otherwise, by our optimiser, in which a learned potential only chooses the next point. Each energy is then a single point with a search for lower electronic states, magnetic ones included. The values in HSE06-D3(BJ), rev-vdW-DF2 and RPBE are such single points on r²SCAN+rVV10's structures, and not those methods' own minima or saddles. RPBE has no dispersion term, so can put a state that dispersion binds, as it does a large adsorbed molecule, far too high.", "search": "Paths were searched with the potential PET-MAD (PET-MAD-S 1.6, learned from r²SCAN without spin), with D3(BJ) added. From 2 choices of reacting atoms it relaxed 96 poses with the bonds half made, tried to climb from 7 of them to saddles, and drove the bonds from 10 other starts, and found 6 paths, repeats included. The choices were of these sorts: GeH₃ goes to the In atom and H to the N atom; GeH₃ goes to the N atom and H to the In atom. One of the lowest paths was then tried in DFT. Each saddle has a negative curvature in DFT, and was followed down on both sides. A lower path, or another reaction altogether, may exist. Any barrier between the gas and the path's start wasn't searched for in DFT.", "zero_point_terms": "They are harmonic, from the vibrations of 13 atoms at and around the reacting bonds, with all the others held. Each is for r²SCAN+rVV10's own states, and needn't suit a method whose value is between others.", "warnings": "The optimiser's points go through the program's interface for dynamics, which can warn of a trajectory's energy whenever the search jumps to an unrelated structure. A real change of electronic state at a given structure shows against its single point, and is then listed as a doubt."}, "known_errors": ["This sort of step missed our check against measurements. Against 3 measured activation energies of hydrides' and HCl's sticking on Si(001) and Ge(001), with zero-point terms added and the lowest of our mechanisms for each, r²SCAN+rVV10 was off by 0.33 eV on average (98% of their mean size), and too low in each. On the same structures the error was 0.26 eV (77%) in HSE06-D3(BJ), 0.21 eV (62%) in rev-vdW-DF2, 0.19 eV (57%) in RPBE. An apparent activation energy of sticking is only a rough measure of the saddle's energy from the gas.", "In 94 random steps of this kind, a second search with two to four times the tries found a path more than 0.1 eV lower, or one with no barrier, in 6, where barriers averaged 1.0 eV. Six slower ones hadn't ended, and neither search can find a mechanism that wasn't among its routes.", "On our structures, mostly of non-metals, VASP's single points repeated 133 of r²SCAN+rVV10's barriers to 0.008 eV on average (1% of their mean size), and 159 reaction energies to 0.012 eV (1%). A finer k-mesh moved such values by under 0.01 eV on average (under 1%), and by 0.17 eV at most.", "Energies are electronic ones, extrapolated to no smearing, with no zero-point, thermal or entropy terms and no spin–orbit coupling. They hold for this slab and coverage, and the slab's size wasn't varied for this case."], "reacting_bonds": {"site_and_mechanism": "GeH₃ goes to the N atom and H to the In atom", "bonds_to_form": ["Ge113–N14", "H114–In2"], "bonds_to_break": ["Ge113–H114"]}, "outcome": "One saddle was found on the path.", "values": [{"quantity": "barrier", "definition": "The energy of the saddle less that of the path's start.", "eV": {"r²SCAN+rVV10": 0.18, "HSE06-D3(BJ)": 0.15, "rev-vdW-DF2": 0.21, "RPBE": 0.31}, "agreement": "The slab's 3 methods with dispersion span 0.06 eV, or 33% of r²SCAN+rVV10's value.", "zero_point_term_to_add_eV": {"r²SCAN+rVV10": -0.02}}, {"quantity": "saddle's energy from the gas", "definition": "The energy of the saddle less that of the reactants apart. It's negative where the saddle lies below the gas's level.", "eV": {"r²SCAN+rVV10": -0.27, "HSE06-D3(BJ)": -0.39, "rev-vdW-DF2": -0.16, "RPBE": 0.35}, "agreement": "The slab's 3 methods with dispersion agree on the sign, and span 0.23 eV, or 85% of r²SCAN+rVV10's value. RPBE, without dispersion, has the opposite sign to r²SCAN+rVV10.", "zero_point_term_to_add_eV": {"r²SCAN+rVV10": 0.0}}, {"quantity": "reverse barrier", "definition": "The energy of the saddle less that of the path's end.", "eV": {"r²SCAN+rVV10": 1.25, "HSE06-D3(BJ)": 1.29, "rev-vdW-DF2": 1.12, "RPBE": 1.06}, "agreement": "The slab's 3 methods with dispersion span 0.17 eV, or 14% of r²SCAN+rVV10's value.", "zero_point_term_to_add_eV": {"r²SCAN+rVV10": -0.01}}, {"quantity": "largest rise", "definition": "Each method's own largest rise from one state to a later one, between the reactants and the products, among the states that it calculated. In r²SCAN+rVV10 it's from the path's start to the saddle.", "eV": {"r²SCAN+rVV10": 0.18, "HSE06-D3(BJ)": 0.15, "rev-vdW-DF2": 0.21, "RPBE": 0.35}, "agreement": "The slab's 3 methods with dispersion span 0.06 eV, or 33% of r²SCAN+rVV10's value.", "zero_point_term_to_add_eV": {"r²SCAN+rVV10": -0.02}}, {"quantity": "adsorption energy", "definition": "The energy of the path's start less that of the reactants apart. It's negative where the gas binds, before it reacts. Only places near the reacting sites were searched.", "eV": {"r²SCAN+rVV10": -0.46, "HSE06-D3(BJ)": -0.54, "rev-vdW-DF2": -0.37, "RPBE": 0.04}, "agreement": "The slab's 3 methods with dispersion agree on the sign, and span 0.17 eV, or 37% of r²SCAN+rVV10's value. RPBE, without dispersion, has the opposite sign to r²SCAN+rVV10.", "zero_point_term_to_add_eV": {"r²SCAN+rVV10": 0.02}}, {"quantity": "reaction energy", "definition": "The energy of the path's end less that of the reactants apart. It's negative where the step releases energy. The product is the minimum in which this path ends, and may not be the lowest.", "eV": {"r²SCAN+rVV10": -1.52, "HSE06-D3(BJ)": -1.68, "rev-vdW-DF2": -1.28, "RPBE": -0.71}, "agreement": "The slab's 3 methods with dispersion agree on the sign, and span 0.40 eV, or 26% of r²SCAN+rVV10's value. RPBE, without dispersion, has the same sign as r²SCAN+rVV10.", "zero_point_term_to_add_eV": {"r²SCAN+rVV10": 0.01}}, {"quantity": "reaction energy to the lowest product found", "definition": "The same equation's energy, to the lowest product of a separate search over sites and conformers, which a learned potential proposed and DFT relaxed. No path to that product was calculated. This case's series take this value. Its route or site, before it relaxed: GeH₃ goes to the In atom and H to the N atom. In it In2 is bonded to N6, N22, N23 and Ge113; N14 is bonded to H114, In10, In18 and In19; Ge113 is bonded to H115, H116, H117 and In2; H114 is bonded to N14.", "eV": {"r²SCAN+rVV10": -2.2, "HSE06-D3(BJ)": -2.39, "rev-vdW-DF2": -2.0, "RPBE": -1.61}, "agreement": "The slab's 3 methods with dispersion agree on the sign, and span 0.39 eV, or 18% of r²SCAN+rVV10's value. RPBE, without dispersion, has the same sign as r²SCAN+rVV10."}], "rate_constants": {"about": "log₁₀ of rates in s⁻¹ over one saddle at one site, by harmonic transition-state theory. Each takes its method's energies, and r²SCAN+rVV10's quantum vibrations of the atoms that the zero-point terms cover, with those under 50 cm⁻¹ raised to that. The spread is that of the methods with dispersion. It isn't the whole error, since tunnelling, other paths, anharmonic motion and the other atoms' entropy are left out. None is given where a barrier is too low for the theory, or from a molecule that the method binds by under 3kT. They haven't been checked against measurements, and aren't rates of growth or etching.", "tables": [{"of": "From the gas over the saddle. It's for a free site and an ideal gas at 1 Torr, and holds while adsorbed molecules mostly desorb again. None is given where they would mostly fill the site.", "rates": [{"celsius": 400, "log10_per_second": {"r²SCAN+rVV10": 4.3, "HSE06-D3(BJ)": null, "rev-vdW-DF2": 3.4, "RPBE": -0.4}}, {"celsius": 550, "log10_per_second": {"r²SCAN+rVV10": 4.0, "HSE06-D3(BJ)": null, "rev-vdW-DF2": 3.3, "RPBE": 0.2}}, {"celsius": 700, "log10_per_second": {"r²SCAN+rVV10": 3.8, "HSE06-D3(BJ)": 4.4, "rev-vdW-DF2": 3.2, "RPBE": 0.6}, "spread_in_decades": 1.2}]}, {"of": "From the path's start over the saddle. The molecule can desorb instead, so this doesn't rank gases by how readily they react.", "rates": [{"celsius": 400, "log10_per_second": {"r²SCAN+rVV10": 10.5, "HSE06-D3(BJ)": 10.7, "rev-vdW-DF2": 10.3, "RPBE": null}, "spread_in_decades": 0.4}, {"celsius": 550, "log10_per_second": {"r²SCAN+rVV10": 10.7, "HSE06-D3(BJ)": 10.8, "rev-vdW-DF2": 10.5, "RPBE": null}, "spread_in_decades": 0.3}, {"celsius": 700, "log10_per_second": {"r²SCAN+rVV10": 10.8, "HSE06-D3(BJ)": 11.0, "rev-vdW-DF2": 10.7, "RPBE": null}, "spread_in_decades": 0.3}]}, {"of": "Backwards from the path's end over the saddle.", "rates": [{"celsius": 400, "log10_per_second": {"r²SCAN+rVV10": 3.3, "HSE06-D3(BJ)": 3.0, "rev-vdW-DF2": 4.3, "RPBE": 4.7}, "spread_in_decades": 1.3}, {"celsius": 550, "log10_per_second": {"r²SCAN+rVV10": 5.0, "HSE06-D3(BJ)": 4.8, "rev-vdW-DF2": 5.8, "RPBE": 6.2}, "spread_in_decades": 1.0}, {"celsius": 700, "log10_per_second": {"r²SCAN+rVV10": 6.2, "HSE06-D3(BJ)": 6.0, "rev-vdW-DF2": 6.9, "RPBE": 7.2}, "spread_in_decades": 0.9}]}]}, "states": {"about": "All of these are r²SCAN+rVV10's, unless a key names another method. An atom's number is its place in the cell, and a bonded neighbour is any atom within about 1.3 times the sum of the covalent radii, which at a saddle can be a mere contact. Energies count from the surface before the step, with any arriving gas far away. An imaginary wavenumber is from DFT's curvature along a direction that the optimiser's model gave, so its size is a lower limit. Stiff vibrations are the harmonic ones above 1300 cm⁻¹, of the atoms around the reacting bonds alone. A slab's gap and edges are those of the whole thin slab at its k-points, surface states and underside included, so they aren't the material's own. Those points omit Γ, so they can overstate even the slab's gap, and serve only to compare states. Where a molecule has no bound empty level, its LUMO is a state of its box. The dipole is the whole cell's, and is positive where its positive end is on top.", "in_order": [{"state": "the surface before the step", "is": "a minimum", "bonded_neighbours_Å": {"In2": "N6 2.04, N23 2.12, N22 2.12", "N14": "In10 2.04, In18 2.11, In19 2.11"}, "bader_charges_e": {"In2": 1.42, "N14": -1.45}, "gap_eV": {"r²SCAN+rVV10": 1.18, "HSE06-D3(BJ)": 1.8}, "band_edges_from_the_vacuum_eV": {"r²SCAN+rVV10": {"highest_filled": -5.43, "lowest_empty": -4.24}, "HSE06-D3(BJ)": {"highest_filled": -5.75, "lowest_empty": -3.95}}, "dipole_e_Å": 0.51}, {"state": "the arriving gas", "is": "a molecule of GeH₄", "lengths_Å": {"Ge113–H114": 1.52}, "stiff_vibrations_per_cm": [2165, 2175, 2176, 2176], "bonded_neighbours_Å": {"Ge113": "H114 1.52, H117 1.52, H116 1.52, H115 1.52", "H114": "Ge113 1.52"}, "bader_charges_e": {"Ge113": 1.32, "H114": -0.33}, "homo_lumo_gap_eV": {"r²SCAN+rVV10": 8.5, "HSE06-D3(BJ)": 8.66}}, {"state": "the path's start", "is": "a minimum", "energy_eV": -0.46, "lengths_Å": {"Ge113–N14": 3.14, "H114–In2": 2.15, "Ge113–H114": 1.56}, "stiff_vibrations_per_cm": [1977, 2127, 2189, 2211], "bonded_neighbours_Å": {"In2": "N6 2.05, N22 2.13, N23 2.13, H114 2.15", "N14": "In10 2.04, In18 2.11, In19 2.11", "Ge113": "H117 1.51, H115 1.51, H116 1.53, H114 1.56", "H114": "Ge113 1.56, In2 2.15"}, "bader_charges_e": {"In2": 1.46, "N14": -1.46, "Ge113": 1.36, "H114": -0.41, "sum over the atoms from the gas": 0.03}, "gap_eV": {"r²SCAN+rVV10": 1.18, "HSE06-D3(BJ)": 1.8}, "dipole_e_Å": 0.71}, {"state": "the saddle", "is": "a saddle", "energy_eV": -0.27, "lengths_Å": {"Ge113–N14": 2.26, "H114–In2": 1.98, "Ge113–H114": 1.67}, "angles_deg": {"H114–Ge113–N14": 79, "Ge113–H114–In2": 165}, "imaginary_wavenumber_per_cm": 94, "stiff_vibrations_per_cm": [1561, 1930, 2084, 2117], "bonded_neighbours_Å": {"In2": "H114 1.98, N6 2.06, N23 2.16, N22 2.16", "N14": "In10 2.08, In19 2.16, In18 2.16, Ge113 2.26", "Ge113": "H115 1.53, H117 1.53, H116 1.57, H114 1.67, N14 2.26", "H114": "Ge113 1.67, In2 1.98"}, "bader_charges_e": {"In2": 1.46, "N14": -1.46, "Ge113": 1.46, "H114": -0.42, "sum over the atoms from the gas": 0.01}, "gap_eV": {"r²SCAN+rVV10": 1.12, "HSE06-D3(BJ)": 1.74}, "dipole_e_Å": 0.43}, {"state": "the path's end", "is": "a minimum", "energy_eV": -1.52, "lengths_Å": {"Ge113–N14": 1.88, "H114–In2": 1.75, "Ge113–H114": 2.82}, "stiff_vibrations_per_cm": [1707, 1888, 2157, 2175], "bonded_neighbours_Å": {"In2": "H114 1.75, N6 2.09, N23 2.23, N22 2.23", "N14": "Ge113 1.88, In10 2.14, In19 2.20, In18 2.20", "Ge113": "H116 1.52, H115 1.52, H117 1.57, N14 1.88", "H114": "In2 1.75"}, "bader_charges_e": {"In2": 1.42, "N14": -1.57, "Ge113": 1.53, "H114": -0.39, "sum over the atoms from the gas": 0.12}, "gap_eV": {"r²SCAN+rVV10": 0.91, "HSE06-D3(BJ)": 1.52}, "dipole_e_Å": 0.56}]}, "structures": {"about": "Positions in Å of the reacting groups and the atoms that hold them, with the vacuum along +z. The slab is periodic in its plane, so two bonded atoms may be printed a cell apart. The minima and saddles are r²SCAN+rVV10's.", "the path's start": "In2 5.31 2.98 14.62; N6 5.31 5.02 14.83; In10 5.31 -2.71 14.53; N14 5.31 -0.69 14.83; In18 3.54 -0.03 13.87; In19 7.08 -0.03 13.87; N22 3.54 2.12 13.78; N23 7.07 2.12 13.78; Ge113 5.33 0.83 17.58; H114 5.30 1.98 16.52; H115 6.62 0.06 17.38; H116 5.34 1.59 18.90; H117 4.06 0.03 17.42", "the saddle": "In2 5.31 2.92 14.73; N6 5.31 4.97 14.83; In10 5.31 -2.72 14.54; N14 5.31 -0.67 14.87; In18 3.52 -0.01 13.85; In19 7.10 -0.01 13.85; N22 3.54 2.13 13.77; N23 7.07 2.13 13.77; Ge113 5.31 0.09 16.99; H114 5.29 1.53 16.14; H115 6.65 -0.63 17.14; H116 5.29 0.98 18.28; H117 4.02 -0.72 17.16", "the path's end": "In2 5.31 2.94 14.98; N6 5.31 5.02 14.78; In10 5.31 -2.89 14.48; N14 5.31 -0.78 14.80; In18 3.50 0.02 13.84; In19 7.11 0.02 13.84; N22 3.58 2.15 13.80; N23 7.03 2.15 13.80; Ge113 5.31 -0.75 16.68; H114 5.31 2.06 16.49; H115 6.59 -0.17 17.25; H116 4.03 -0.17 17.25; H117 5.31 -2.29 17.04"}, "run_times": ["relaxations with the learned potential PET-MAD and D3(BJ) (112 atoms): 45 s on 8 vCPUs (AMD EPYC).", "search for the step's paths with the learned potential PET-MAD and D3(BJ) (117 atoms): 1,641 s on 16 vCPUs (Intel Xeon).", "r²SCAN+rVV10 relaxation in our DFT code, with the learned potential PET-MAD choosing the steps, 5 runs (112 to 117 atoms): 50 to 170 s each on 16 vCPUs (AMD EPYC).", "r²SCAN+rVV10 single point in our DFT code, with a search for lower electronic states, 8 runs (112 to 117 atoms): 121 to 560 s each on 16 vCPUs (AMD EPYC, AMD EPYC 9755, Intel Xeon).", "r²SCAN+rVV10 relaxation of a molecule in our DFT code, with the learned potential PET-MAD choosing the steps (5 atoms): 18 s on 8 vCPUs (AMD EPYC).", "r²SCAN+rVV10 single point of a molecule in our DFT code, with a search for lower electronic states (5 atoms): 19 s on 8 vCPUs (AMD EPYC).", "r²SCAN+rVV10 search for saddles and their ends in our DFT code, with the learned potential PET-MAD choosing the steps (117 atoms): 1,003 s on 16 vCPUs (Intel Xeon).", "search for the lowest product with the learned potential PET-MAD and D3(BJ) (117 atoms): 162 s on 16 vCPUs (Intel Xeon).", "rev-vdW-DF2 single point in our DFT code, with a search for lower electronic states, 2 runs (112 to 117 atoms): 107 to 162 s each on 16 vCPUs (AMD EPYC).", "RPBE single point in our DFT code, with a search for lower electronic states, 2 runs (112 to 117 atoms): 62 to 329 s each on 16 vCPUs (AMD EPYC, Intel Xeon).", "HSE06-D3(BJ) single point in our DFT code, with a search for lower electronic states (117 atoms): 38 s on one H100.", "rev-vdW-DF2 single point of a molecule in our DFT code, with a search for lower electronic states (5 atoms): 11 s on 8 vCPUs (AMD EPYC).", "RPBE single point of a molecule in our DFT code, with a search for lower electronic states (5 atoms): 6 s on 8 vCPUs (AMD EPYC).", "HSE06-D3(BJ) single point of a molecule in our DFT code, with a search for lower electronic states (5 atoms): 16 s on 8 vCPUs (AMD EPYC).", "HSE06-D3(BJ) single point in our DFT code, with a search for lower electronic states (112 atoms): 29 s on one H200.", "rev-vdW-DF2 single points on 3 structures in our DFT code, with a search for lower electronic states (117 atoms): 881 s on 16 vCPUs (Intel Xeon).", "RPBE single points on 3 structures in our DFT code, with a search for lower electronic states (117 atoms): 1,100 s on 16 vCPUs (Intel Xeon).", "HSE06-D3(BJ) single points on 3 structures in our DFT code, with a search for lower electronic states (117 atoms): 83 s on one H100.", "r²SCAN+rVV10 force constants by finite differences in our DFT code, 4 runs (112 to 117 atoms): 2,085 to 3,645 s each on 16 vCPUs (Intel Xeon).", "r²SCAN+rVV10 force constants by finite differences in our DFT code (5 atoms): 53 s on 8 vCPUs (AMD EPYC)."]}